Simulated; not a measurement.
{"formula": "RbLiMoO4", "space_group": "Cc", "property": "point defect", "of": {"defect": "interstitial O"}, "method": {"name": "HSE06 supercell at one k-point, with the atoms held where r²SCAN left them after a search in PBEsol, and corrected for its size", "program": "VASP 6.6.1, with our DFT code for the band gap and the permittivities, and pydefect 0.10.1 for the correction"}, "notes": ["Charges from +2 to −2 were calculated, in a supercell of 56 atoms whose images lie 11.2 Å apart. There, at one mean-value k-point, away from Γ, VASP relaxed 16 defect structures with PBEsol, and then, with r²SCAN, the best at each charge that the defect held. A relaxation stops, often at its first step in the second functional, once it is predicted to gain under 4 meV more in the first or 8 meV in the second, and that gain is counted. One that runs out of steps may have up to 50 meV left. The size correction (after Kumagai and Oba) uses a static permittivity of 4.9 to 5.7 by axis.", "Only its likeliest places were calculated, so a lower one may have been missed.", "The remaining notes are on the crystal's structure and ground state.", "In a wide-gap oxide of Ti, V, Nb, Ta, Mo or W, the gap in r²SCAN is typically 0 to 15% below the measured edge of absorption, by our tests."], "caution": "Some of these results are doubtful; see the notes after them.", "structure": {"cell": {"a": 9.717, "b": 5.668, "c": 10.034, "beta": 111.07}, "sites": [["Rb", "4a", 0, 0.2187, 0], ["Li", "4a", 0.1194, 0.2407, 0.3708], ["Mo", "4a", 0.2444, 0.2499, 0.7468], ["O", "4a", 0.1152, 0.0594, 0.7783], ["O", "4a", 0.2022, 0.4546, 0.2739], ["O", "4a", 0.236, 0.2118, 0.5693], ["O", "4a", 0.4243, 0.1851, 0.8661]], "relaxed_in": "r²SCAN", "starting_structure": "a calculated one from the Materials Project"}, "values": {"stable_charges": null, "transition_levels": null}, "ground_state": {"method": "r²SCAN", "program": "our DFT code", "energy_above_hull_meV_per_atom": 0, "magnetic_order": "none"}, "notes_on_the_results": {"notes": ["VASP then ran HSE06 on five of the defect's structures and on the perfect cell, with the atoms held. Those are the states that were stable in r²SCAN or might become so, and the hybrid hasn't tested any other charge. The valence-band top is the perfect cell's highest level, moved by r²SCAN's step from its k-point to the true top, and the gap of 6.1 eV is HSE06's by our DFT code.", "Its levels in HSE06 aren't settled, since not every run finished soundly.", "Counting from the valence-band top, the study from r²SCAN's energies, in the same gap, has (+1/0) at 1.14 eV; (0/−1) at 3.79 eV; (−1/−2) at 4.76 eV.", "These further numbers aren't settled. By HSE06's own states, at +1, 0, −1 and −2, (+1/0) lies 1.15 eV above the valence-band top, (0/−1) lies 2.00 eV below the conduction-band bottom and (−1/−2) lies 1.36 eV below the conduction-band bottom."], "on_the_method": {"known_error": "This sort of defect wasn't checked systematically, but donors' levels deeper than 0.1 eV were 0.3 eV from measured ones on average, and anion vacancies' 0.5 eV."}}, "run_times": {"this_property": ["Our DFT code, r²SCAN single point (14 atoms, 32 k-points): 12 s on 4 vCPUs (Intel Xeon).", "Our DFT code, HSE06 single point with band energies (14 atoms, 24 k-points, bands at 2 k-points): 59 s on 16 vCPUs (Intel Xeon).", "Our DFT code, r²SCAN single point with band energies (14 atoms, 75 k-points, bands at 4 k-points): 20 s on 4 vCPUs (Intel Xeon).", "Our DFT code, r²SCAN DFPT Γ-point phonons, permittivity and Born charges with their ground state (14 atoms, 32 k-points, further k-points of its own for the field's response): 32 s on 16 vCPUs (AMD EPYC).", "pydefect, finite-size charge corrections, 18 runs: 1 to 3 s each on 4 vCPUs (AMD EPYC), summing to 36 s.", "Its runs, timed or not, include those on the perfect crystal, and the semilocal search for the defect's structures."]}}